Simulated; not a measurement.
{"formula": "Na2CuMgCl5", "space_group": "Cmc2_1", "property": "band gap", "method": {"name": "HSE06, without phonons or spin–orbit coupling, but for the values that name the coupling", "program": "dft", "known_error": "In our tests on 80 compounds of Cu or Ag, HSE06 missed the measured gap by 0.35 eV on average, and was usually too narrow."}, "notes": ["The remaining notes are on the crystal's structure and ground state.", "r²SCAN binds monovalent Cu in halides too weakly against divalent Cu and the metal, by 0.3 to 0.5 eV for each Cu atom in our tests against measurement. So it makes the real CuCl, CuBr and CuI unstable, and halides with less Cu too stable."], "structure": {"cell": {"a": 3.748, "b": 16.403, "c": 12.587}, "sites": [["Na", "4a", 0, 0.0885, 0], ["Na", "4a", 0, 0.1259, 0.3345], ["Cu", "4a", 0, 0.4434, 0.2277], ["Mg", "4a", 0, 0.2174, 0.629], ["Cl", "4a", 0, 0.0642, 0.6212], ["Cl", "4a", 0, 0.2758, 0.9929], ["Cl", "4a", 0, 0.2923, 0.2644], ["Cl", "4a", 0, 0.3661, 0.6524], ["Cl", "4a", 0, 0.4976, 0.8866]], "relaxed_in": "r²SCAN", "starting_structure": "a calculated one from the Alexandria database"}, "values": {"band_gap_eV": 3.82, "gap_type": "direct", "valence_top_at": "Γ", "conduction_bottom_at": "Γ", "least_direct_gap_eV": 3.82, "band_gap_with_spin_orbit_eV": 3.78}, "ground_state": {"method": "r²SCAN", "program": "dft", "energy_above_hull_meV_per_atom": 38, "band_gap_eV": 2.58, "magnetic_order": "none"}, "notes_on_the_results": {"notes": ["The gap with spin–orbit coupling is HSE06's, less the 0.04 eV that the coupling takes from the gap in r²SCAN on this structure."]}, "run_times": {"this_property": ["HSE06 single point with band energies (18 atoms, 24 k-points, bands at 3 k-points): 47 s on 16 vCPUs (Intel Xeon).", "r²SCAN+SOC single point with band energies (18 atoms, 24 k-points, with a search for the band edges over many further k-points): 2.2 min on 16 vCPUs (Intel Xeon).", "Together these used 47 vCPU-minutes.", "Of these, the runs added for a study of the band edges with spin–orbit coupling (methods run: r²SCAN+SOC) used 35 vCPU-minutes.", "A calculation may also rest on runs that weren't added for it."]}}